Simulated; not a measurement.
{"formula": "Sr6IrAu", "space_group": "C2/m", "property": "orbital make-up of the electronic states", "method": {"name": "r²SCAN+rVV10, with Löwdin's projections of the states", "program": "our DFT code", "known_error": "In our tests on 61 crystals, our DFT code and VASP agreed within 0.05 eV on a centre and 1 point on a share nine times in ten, but another choice of orbitals often changes a share by 10 to 60% of itself, and typically moves a centre by 0.1 eV, or by 0.3 for an early metal's d and 0.7 for a metal's p."}, "notes": ["Our DFT code projects the states on free atoms' orbitals, made orthogonal by Löwdin's method, and our own script averages over energy, so counts and shares are approximate.", "A shell's centre is the mean energy of the middle 80% of its filled states, over all its element's atoms, and its marks are the means around their 10% and 90% points. Its count includes its share of the bonds, so a formally empty shell has one too.", "Energies are from the Fermi level, and states are counted down to −12 eV. A shell may have gaps between its marks, so its centre is a mean and needn't be a level. Weight in a distant band can pull a mark far out, and the centre too.", "Densities of states are of both spins, and are converged to about 5%, except beside narrow peaks and in dips. Those at the Fermi level are averaged over about 0.1 eV, so beside a steep edge they take in its tail.", "The rest of the states lies in shells that aren't named, such as most elements' outer s, or in no orbital, as between the atoms. Most metals' empty p shells aren't projected on, so their neighbours' counts and shares take in part of that weight.", "The empty d shell of Sr is projected on for the shares, and not for the counts.", "The d shell of Sr is wide enough to take in part of the neighbours' states, so its weight at the Fermi level can be too high.", "These states are calculated without spin–orbit coupling, which would split Au 5d and Ir 5d."], "structure": {"cell": {"a": 7.482, "b": 12.894, "c": 7.465, "beta": 107.25}, "sites": [["Sr", "4i", 0.2471, 0, 0.7628], ["Sr", "8j", 0.2319, 0.1582, 0.2416], ["Ir", "2a", 0, 0, 0], ["Au", "2d", 0, 0.5, 0.5]], "relaxed_in": "r²SCAN+rVV10", "starting_structure": "a calculated one from the Alexandria database"}, "values": {"filled_shells": {"Ir 5d": {"electrons_per_atom": 9.0, "centre_eV": -1.85, "lower_mark_eV": -2.0, "upper_mark_eV": -1.5}, "Au 5d": {"electrons_per_atom": 9.9, "centre_eV": -4.9, "lower_mark_eV": -5.0, "upper_mark_eV": -4.8}}, "states_at_the_fermi_level_per_eV_per_atom": 0.67, "mean_states_per_eV_per_atom_in_ranges_from_the_fermi_level": {"−1.5 to 0 eV": 0.58, "−0.3 to 0 eV": 0.59, "0 to 0.3 eV": 0.77, "0 to 1.5 eV": 1.0}, "shares_at_the_fermi_level_percent": {"Sr 4d": 64, "Ir 5d": 3, "the rest": 32}, "states_at_the_fermi_level_per_eV_per_atom_of_its_element": {"Sr 4d": 0.57, "Ir 5d": 0.15, "Au 5d": 0.022}}, "ground_state": {"method": "r²SCAN+rVV10", "program": "our DFT code", "energy_above_hull_meV_per_atom": 29, "magnetic_order": "none"}, "notes_on_the_results": {"notes": ["Within 1.5 eV of the Fermi level the density of states, per eV and atom and averaged over about 0.1 eV, is highest (1.27) at +1.10 eV. Within 1.5 eV of the Fermi level it is lowest (0.35) at −0.75 eV."]}, "run_times": {"this_property": ["Our DFT code, r²SCAN+rVV10 single point with density of states, 2 runs (8 atoms, 180 k-points, 1,089-point k-mesh for the density of states): 40 to 47 s each on 16 vCPUs (AMD EPYC).", "Of these, the runs added for the analysis of the shells (methods run: r²SCAN+rVV10) used 13 vCPU-minutes.", "Of these, the runs added for the analysis of the Fermi level (methods run: r²SCAN+rVV10) used 11 vCPU-minutes.", "A calculation may also rest on runs that weren't added for it."]}}